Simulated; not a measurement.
{"formula": "ScAuAl", "space_group": "Pnma", "property": "Bader charges", "method": {"name": "r²SCAN, with Bader's analysis of the density", "program": "our DFT code", "known_error": "In our tests on over 100 crystals, our DFT code's and VASP's mean charges of an element differed by 0.01 e in the median, and by about 0.3 e at most, in perchlorates, where our DFT code's match a calculation with all the electrons."}, "notes": ["A Bader charge is not an oxidation state: in a salt it's usually smaller, and in an alloy it also counts how the atoms share the space.", "Our own script averages the atoms' charges, and gives any maximum of the density on a bond between two like atoms of a non-metal or metalloid to those atoms.", "Electrons between the atoms, as in an electride, count as an atom's unless the density has a maximum there.", "The values leave out spin–orbit coupling."], "values": {"mean_charges_e": {"Sc": 1.62, "Au": -3.11, "Al": 1.49}, "mean_basin_volumes_Å3": {"Sc": 11.6, "Au": 34.4, "Al": 9.4}}, "structure": {"cell": {"a": 6.746, "b": 4.322, "c": 7.599}, "sites": [["Sc", "4c", 0.0077, 0.25, 0.2025], ["Au", "4c", 0.2791, 0.25, 0.9062], ["Al", "4c", 0.1788, 0.25, 0.5794]], "relaxed_in": "r²SCAN", "starting_structure": "a calculated one from the Open Quantum Materials Database"}, "ground_state": {"method": "r²SCAN", "program": "our DFT code", "energy_above_hull_meV_per_atom": 6, "magnetic_order": "none"}, "repeats": [{"of": "Bader's analysis", "report": ["The program critic2 divided VASP's r²SCAN density of our DFT code's structure among the atoms by Bader's method.", "Bader charges, in e, as each element's mean: Sc +1.60, Au −3.06 and Al +1.46."]}], "notes_on_the_results": {"notes": ["The remaining notes are on the crystal's structure and ground state.", "The crystal lies 6 meV per atom above another structure of this formula, one from the Materials Project in space group P-62c."]}, "run_times": {"this_property": ["Our DFT code, r²SCAN single point with Bader charges (12 atoms, 400 k-points): 77 s on 4 vCPUs (Intel Xeon)."]}}